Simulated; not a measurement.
{"material": "amorphous TaYO₄ on monolayer WSe₂", "family": "amorphous insulators on monolayer channels", "design": {"channel": "WSe2", "host": "Y", "guest": "Ta", "share": 0.5, "nitrogen": 0}, "what": "one periodic stack of amorphous TaYO₄ and monolayer WSe₂, with two interfaces", "formula": "Ta19W12Y19H8O80Se24", "method": "A stack is periodic, with one perfect trigonal prismatic sheet of 12 formula units between the two faces of a film of the insulator. The film was melted and quenched alone by the learned potential PET-MAD, with every mass set to 25 u, and four hydrogens on each face, which extra anions balance (two H₂O in an oxide). Restraints kept it within 21 Å, the anions apart, and each hydrogen on an anion near its face. That potential, with D3's dispersion, laid the sheet on the film and set the stack's height. Then r²SCAN+rVV10 relaxed its atoms for up to about eight steps at Γ, and r²SCAN at one other k-point lined up the sheet and the film's middle by the potentials at their atoms. The insulator's edges are medians over 6 cells of the glass alone, which PET-MAD quenched and r²SCAN relaxed. They are from PBE0 with 1/ε∞ of exact exchange, in one snapshot of PET-MAD's zero-point and 300 K vibrations. The sheet is cut from the 2H crystal, as r²SCAN+rVV10 relaxes that. Its edges are the free sheet's in HSE06, each moved as spin–orbit coupling moves r²SCAN's. The code is our DFT code, but for the crystal, the spin–orbit shifts and the glass's ε∞, which are VASP's.", "check_against_measurements": {"summary": "This method failed its check, against 20 barriers for holes by photoemission on MoS₂ and WS₂ of one or more layers. A change of insulator was 1.31 eV off (root mean square), where 0.5 was allowed and predicting no change gives 1.28. The values were 1.0 eV off, and the worst, one each of TiO₂ and ZnO, 2.5 eV. Three changes of channel on silica were 0.95 eV off, against 0.57. Six conduction edges by internal photoemission were from 0.4 eV too low to 1.4 eV too high. These figures are from before hydrogen was tethered to the anions in the melt. The channel's gap, which the barrier for electrons subtracts, is unchecked, as are the density, the permittivity and the bonds.", "properties": {}}, "caveats": ["The barriers rest on the dipoles of the film's faces, which the potential and the assumed amount of hydrogen set, and the standard errors leave that out. The potential feels no long-range field, and nothing keeps a film unpolarised. So a stack's barriers are for the film's middle, between faces whose own can differ by 2 eV. An insulator that is grown on a sheet may meet it quite differently, and its screening of the sheet's gap isn't included.", "A stack has a gap if r²SCAN gives it over 0.3 eV at its one k-point. The others are averaged in, and the mean is unsound if they are the majority.", "By our own rule, a cell is partly crystallised if its cations' strongest Bragg peak is over half a perfect crystal's. Glassy ones have 0.15 to 0.4 of it, and some lie between.", "The hybrid's gaps of these glasses can miss those of real films by about 2 eV either way. Silica's is 9.9 eV against a measured 8.9 (Afanas'ev and Stesmans, 2000).", "The quick quench leaves defects in some films, such as molecules of water, or silicon with under four anions."], "this_stack": {"electron_barrier_ev": 2.066, "hole_barrier_ev": 2.103, "r2scan_gap_at_one_k_point_ev": 2.29}, "mean_of_all_stacks": {"electron_barrier_ev": 1.547, "hole_barrier_ev": 2.622, "percent_with_a_gap": 100.0}, "partly_crystallised": false, "strongest_bragg_peak_of_the_cations": 0.336, "closest_pair_across_without_hydrogen": {"atoms": "Se–O", "angstrom": 3.21}, "hydrogens_on_no_anion": 0, "oxygens_with_two_or_more_hydrogens": 1, "quench_ps": 14.4, "structure_from_learned_potential": {"lattice_angstrom": [[11.424, 0.0, 0.0], [-5.712, 9.894, 0.0], [0.0, 0.0, 25.534]], "sites_fractional": [["W", 0.1644, 0.6549, 0.066], ["Se", 0.8322, 0.3212, 0.0009], ["Se", 0.8316, 0.3223, 0.131], ["W", 0.3309, 0.9899, 0.0664], ["Se", 0.9974, 0.6555, 0.0007], ["Se", 0.9973, 0.6552, 0.1307], ["W", 0.1644, 0.1557, 0.0667], ["Se", 0.831, 0.8226, 0.001], ["Se", 0.8309, 0.8219, 0.1309], ["W", 0.3309, 0.4883, 0.0666], ["Se", 0.9989, 0.1557, 0.0008], ["Se", 0.9976, 0.1556, 0.1317], ["W", 0.4989, 0.8223, 0.0661], ["Se", 0.1654, 0.4891, 0.0009], ["Se", 0.1643, 0.4891, 0.1314], ["W", 0.4967, 0.3215, 0.0659], ["Se", 0.1648, 0.9897, 0.001], ["Se", 0.1639, 0.9884, 0.1315], ["W", 0.6642, 0.6556, 0.0657], ["Se", 0.3301, 0.3219, 0.0016], ["Se", 0.3318, 0.3222, 0.1319], ["W", 0.8321, 0.9897, 0.066], ["Se", 0.4972, 0.6546, 0.0012], ["Se", 0.4983, 0.656, 0.1312], ["W", 0.665, 0.1557, 0.0659], ["Se", 0.3321, 0.8236, 0.0021], ["Se", 0.3313, 0.8221, 0.1309], ["W", 0.8314, 0.4878, 0.0654], ["Se", 0.4975, 0.1556, 0.0009], ["Se", 0.4985, 0.156, 0.1311], ["W", 0.998, 0.823, 0.0659], ["Se", 0.6637, 0.4882, 0.0005], ["Se", 0.6654, 0.4885, 0.1298], ["W", 0.9986, 0.322, 0.0661], ["Se", 0.6652, 0.9887, 0.0009], ["Se", 0.665, 0.9893, 0.1311], ["Ta", 0.4253, 0.4422, 0.6201], ["Ta", 0.1471, 0.6038, 0.3748], ["Y", 0.1777, 0.9583, 0.355], ["O", 0.8153, 0.8693, 0.7267], ["O", 0.6228, 0.0459, 0.7078], ["O", 0.1695, 0.0158, 0.4336], ["O", 0.1496, 0.7504, 0.7178], ["O", 0.9547, 0.4136, 0.7126], ["O", 0.1817, 0.1234, 0.7152], ["Y", 0.6788, 0.6368, 0.5221], ["O", 0.771, 0.2634, 0.7828], ["O", 0.0311, 0.8759, 0.772], ["O", 0.6713, 0.6015, 0.412], ["O", 0.803, 0.4045, 0.8824], ["O", 0.3467, 0.7091, 0.5205], ["Ta", 0.6429, 0.228, 0.4797], ["Ta", 0.0202, 0.8328, 0.4635], ["O", 0.3649, 0.842, 0.6262], ["O", 0.4791, 0.4835, 0.4829], ["O", 0.9735, 0.5129, 0.4071], ["O", 0.4142, 0.2731, 0.6383], ["O", 0.4654, 0.2206, 0.4371], ["O", 0.4489, 0.8712, 0.7996], ["O", 0.6146, 0.0376, 0.489], ["O", 0.4691, 0.7935, 0.8954], ["Y", 0.8044, 0.7684, 0.8014], ["Ta", 0.2826, 0.7956, 0.5624], ["Ta", 0.5093, 0.1566, 0.3596], ["O", 0.0783, 0.5733, 0.8064], ["O", 0.6016, 0.365, 0.3526], ["O", 0.6689, 0.1886, 0.4049], ["O", 0.6727, 0.5654, 0.857], ["O", 0.9233, 0.2461, 0.3195], ["Ta", 0.7663, 0.1163, 0.3529], ["Ta", 0.7699, 0.237, 0.7023], ["O", 0.7699, 0.9578, 0.6257], ["O", 0.2951, 0.6437, 0.418], ["O", 0.1483, 0.4936, 0.323], ["Y", 0.2669, 0.4689, 0.4879], ["O", 0.0764, 0.9529, 0.5256], ["Y", 0.9507, 0.5269, 0.4993], ["Ta", 0.9356, 0.6801, 0.6159], ["O", 0.6341, 0.2906, 0.6941], ["Y", 0.6434, 0.3312, 0.6054], ["Y", 0.2928, 0.6652, 0.8336], ["O", 0.7945, 0.6717, 0.3121], ["O", 0.387, 0.9844, 0.389], ["O", 0.3978, 0.3287, 0.8838], ["O", 0.7233, 0.9074, 0.8338], ["O", 0.84, 0.108, 0.4186], ["O", 0.7083, 0.4169, 0.4558], ["O", 0.8743, 0.1395, 0.7123], ["Ta", 0.1374, 0.9363, 0.7154], ["O", 0.3411, 0.9455, 0.5202], ["O", 0.8713, 0.5991, 0.7862], ["O", 0.613, 0.116, 0.3135], ["O", 0.5831, 0.478, 0.58], ["O", 0.9305, 0.7929, 0.8753], ["O", 0.5377, 0.6575, 0.322], ["Y", 0.9455, 0.2663, 0.5681], ["Y", 0.9561, 0.6158, 0.8669], ["Y", 0.047, 0.1335, 0.4444], ["O", 0.1725, 0.7082, 0.8915], ["O", 0.5469, 0.3082, 0.8094], ["Ta", 0.4504, 0.5871, 0.7249], ["O", 0.0496, 0.1889, 0.6191], ["Y", 0.9526, 0.9769, 0.5879], ["O", 0.964, 0.7921, 0.3891], ["Ta", 0.7327, 0.9569, 0.4791], ["O", 0.3179, 0.6292, 0.749], ["Ta", 0.727, 0.9442, 0.694], ["O", 0.5517, 0.5815, 0.6658], ["O", 0.6681, 0.8188, 0.5269], ["O", 0.4088, 0.4035, 0.7622], ["O", 0.8916, 0.6084, 0.6823], ["Ta", 0.6814, 0.2766, 0.8384], ["O", 0.5668, 0.5241, 0.2471], ["O", 0.1241, 0.7482, 0.4654], ["Y", 0.3019, 0.1224, 0.5044], ["O", 0.3319, 0.4744, 0.5705], ["O", 0.0545, 0.8809, 0.6467], ["O", 0.6138, 0.107, 0.8723], ["Ta", 0.5039, 0.4639, 0.8309], ["O", 0.1664, 0.7564, 0.3429], ["Y", 0.7518, 0.8012, 0.3713], ["O", 0.3002, 0.4357, 0.68], ["O", 0.7449, 0.9608, 0.3256], ["O", 0.2154, 0.2498, 0.4965], ["O", 0.7959, 0.2574, 0.6291], ["O", 0.8296, 0.7472, 0.5904], ["O", 0.6067, 0.8514, 0.4235], ["Ta", 0.1089, 0.2967, 0.3378], ["Ta", 0.5251, 0.4189, 0.4246], ["Ta", 0.9962, 0.5844, 0.7422], ["O", 0.5445, 0.7856, 0.7028], ["O", 0.39, 0.3983, 0.3804], ["Y", 0.4306, 0.3671, 0.2998], ["O", 0.331, 0.0111, 0.726], ["O", 0.2317, 0.3272, 0.2848], ["O", 0.0759, 0.4401, 0.5217], ["O", 0.8731, 0.6743, 0.4916], ["Y", 0.425, 0.234, 0.7227], ["O", 0.131, 0.3458, 0.4099], ["O", 0.092, 0.6995, 0.576], ["O", 0.5268, 0.2146, 0.5355], ["Y", 0.4162, 0.8537, 0.4492], ["Y", 0.392, 0.8528, 0.7119], ["Ta", 0.5798, 0.9275, 0.8517], ["O", 0.7998, 0.2997, 0.5187], ["O", 0.8402, 0.5121, 0.5801], ["O", 0.8982, 0.088, 0.5213], ["Y", 0.8153, 0.5517, 0.3754], ["O", 0.8657, 0.9031, 0.4492], ["O", 0.3865, 0.5388, 0.8604], ["O", 0.5748, 0.6377, 0.7824], ["Y", 0.0992, 0.253, 0.6957], ["O", 0.0781, 0.1201, 0.3556], ["O", 0.3637, 0.1462, 0.318], ["H", 0.5957, 0.53, 0.2113], ["H", 0.458, 0.665, 0.3261], ["H", 0.7285, 0.6257, 0.2843], ["H", 0.5488, 0.6423, 0.2847], ["H", 0.4259, 0.5846, 0.8933], ["H", 0.8951, 0.809, 0.9071], ["H", 0.2183, 0.7646, 0.9212], ["H", 0.4048, 0.2492, 0.8886]]}, "structure_after_r2scan": {"lattice_angstrom": [[11.424, 0.0, 0.0], [-5.712, 9.894, 0.0], [0.0, 0.0, 25.534]], "sites_fractional": [["W", 0.1217, 0.5915, 0.0736], ["Se", 0.789, 0.2575, 0.0076], ["Se", 0.7891, 0.2588, 0.1387], ["W", 0.2886, 0.9261, 0.074], ["Se", 0.9557, 0.5924, 0.0075], ["Se", 0.9545, 0.5914, 0.1386], ["W", 0.1216, 0.0915, 0.0742], ["Se", 0.7882, 0.7587, 0.0081], ["Se", 0.7896, 0.7593, 0.1385], ["W", 0.2887, 0.4254, 0.0737], ["Se", 0.9561, 0.0919, 0.0081], ["Se", 0.9551, 0.0924, 0.1394], ["W", 0.4572, 0.7591, 0.0736], ["Se", 0.1223, 0.4253, 0.0081], ["Se", 0.1218, 0.4253, 0.1391], ["W", 0.4549, 0.2579, 0.0732], ["Se", 0.1228, 0.9263, 0.0082], ["Se", 0.1215, 0.9245, 0.1394], ["W", 0.6215, 0.5914, 0.0733], ["Se", 0.2871, 0.2576, 0.0087], ["Se", 0.2893, 0.2588, 0.1393], ["W", 0.7891, 0.9262, 0.0736], ["Se", 0.4552, 0.5918, 0.0077], ["Se", 0.455, 0.5922, 0.1389], ["W", 0.6224, 0.0919, 0.0735], ["Se", 0.2907, 0.7603, 0.0097], ["Se", 0.289, 0.7584, 0.139], ["W", 0.7892, 0.4247, 0.0727], ["Se", 0.455, 0.0913, 0.0079], ["Se", 0.456, 0.0923, 0.1391], ["W", 0.9558, 0.7589, 0.0733], ["Se", 0.6217, 0.4247, 0.0076], ["Se", 0.6228, 0.4233, 0.1379], ["W", 0.9556, 0.2585, 0.0735], ["Se", 0.623, 0.9259, 0.0079], ["Se", 0.6227, 0.9258, 0.1392], ["Ta", 0.4367, 0.4586, 0.6172], ["Ta", 0.1633, 0.6203, 0.3723], ["Y", 0.198, 0.9762, 0.3513], ["O", 0.8316, 0.9128, 0.7416], ["O", 0.6381, 0.0678, 0.7066], ["O", 0.1871, 0.0364, 0.4295], ["O", 0.1608, 0.7674, 0.7013], ["O", 0.9428, 0.4509, 0.7181], ["O", 0.1901, 0.1285, 0.7157], ["Y", 0.6934, 0.6585, 0.5182], ["O", 0.7651, 0.2681, 0.7839], ["O", 0.0287, 0.8439, 0.7598], ["O", 0.6871, 0.6234, 0.4075], ["O", 0.8089, 0.4139, 0.884], ["O", 0.3671, 0.7303, 0.5182], ["Ta", 0.658, 0.2496, 0.4766], ["Ta", 0.036, 0.8545, 0.4593], ["O", 0.3889, 0.8663, 0.6223], ["O", 0.4959, 0.5094, 0.4783], ["O", 0.9876, 0.5322, 0.4034], ["O", 0.4243, 0.2894, 0.6355], ["O", 0.4833, 0.2428, 0.4334], ["O", 0.4607, 0.8858, 0.7986], ["O", 0.6323, 0.061, 0.4845], ["O", 0.4491, 0.8056, 0.8969], ["Y", 0.8005, 0.7785, 0.8076], ["Ta", 0.3007, 0.8159, 0.5597], ["Ta", 0.5278, 0.1785, 0.3567], ["O", 0.1005, 0.641, 0.8006], ["O", 0.6173, 0.3865, 0.3494], ["O", 0.6893, 0.2144, 0.4013], ["O", 0.6726, 0.5848, 0.8607], ["O", 0.9441, 0.2694, 0.3135], ["Ta", 0.7862, 0.144, 0.3478], ["Ta", 0.7855, 0.2665, 0.7027], ["O", 0.7878, 0.9695, 0.6316], ["O", 0.31, 0.6629, 0.4166], ["O", 0.1685, 0.5176, 0.3184], ["Y", 0.282, 0.491, 0.4839], ["O", 0.0904, 0.9744, 0.521], ["Y", 0.9635, 0.5481, 0.495], ["Ta", 0.9518, 0.7029, 0.6127], ["O", 0.6421, 0.3085, 0.6912], ["Y", 0.6604, 0.3527, 0.6022], ["Y", 0.298, 0.6799, 0.8315], ["O", 0.8141, 0.6955, 0.3079], ["O", 0.4069, 0.0056, 0.3862], ["O", 0.4063, 0.3642, 0.8915], ["O", 0.7172, 0.9079, 0.8464], ["O", 0.8572, 0.1312, 0.414], ["O", 0.7235, 0.439, 0.4527], ["O", 0.8939, 0.1744, 0.7112], ["Ta", 0.1492, 0.9415, 0.7077], ["O", 0.3568, 0.9641, 0.5165], ["O", 0.8561, 0.6024, 0.7896], ["O", 0.6327, 0.1432, 0.3093], ["O", 0.596, 0.4984, 0.5773], ["O", 0.945, 0.8051, 0.8755], ["O", 0.5622, 0.6932, 0.3167], ["Y", 0.9636, 0.294, 0.566], ["Y", 0.9626, 0.6225, 0.8671], ["Y", 0.0667, 0.1584, 0.4385], ["O", 0.1546, 0.6411, 0.898], ["O", 0.5483, 0.3223, 0.8148], ["Ta", 0.4594, 0.5996, 0.7237], ["O", 0.0574, 0.2002, 0.6141], ["Y", 0.9477, 0.9904, 0.5783], ["O", 0.9816, 0.8128, 0.3849], ["Ta", 0.7546, 0.9849, 0.4732], ["O", 0.3274, 0.6432, 0.745], ["Ta", 0.7407, 0.9691, 0.6987], ["O", 0.5573, 0.6038, 0.6622], ["O", 0.7154, 0.8594, 0.5266], ["O", 0.4278, 0.4198, 0.7587], ["O", 0.8879, 0.6399, 0.6791], ["Ta", 0.6832, 0.2864, 0.8411], ["O", 0.5829, 0.5478, 0.2458], ["O", 0.1375, 0.7671, 0.4626], ["Y", 0.3164, 0.1412, 0.5006], ["O", 0.3407, 0.4868, 0.5676], ["O", 0.0686, 0.9076, 0.6397], ["O", 0.6135, 0.1184, 0.8761], ["Ta", 0.5096, 0.4775, 0.8311], ["O", 0.1852, 0.7747, 0.3414], ["Y", 0.7687, 0.8239, 0.3662], ["O", 0.3094, 0.4446, 0.6781], ["O", 0.7597, 0.9853, 0.3228], ["O", 0.2364, 0.2731, 0.49], ["O", 0.817, 0.2872, 0.6293], ["O", 0.8439, 0.7632, 0.5849], ["O", 0.6224, 0.8676, 0.4227], ["Ta", 0.1297, 0.3215, 0.3325], ["Ta", 0.5411, 0.4415, 0.4203], ["Ta", 0.9928, 0.6295, 0.7411], ["O", 0.5629, 0.805, 0.7053], ["O", 0.4059, 0.4184, 0.3752], ["Y", 0.4454, 0.3819, 0.2951], ["O", 0.343, 0.0229, 0.7208], ["O", 0.2507, 0.3503, 0.2789], ["O", 0.0918, 0.4646, 0.518], ["O", 0.8867, 0.6963, 0.487], ["Y", 0.4342, 0.246, 0.7196], ["O", 0.1472, 0.3714, 0.4051], ["O", 0.1107, 0.7221, 0.5738], ["O", 0.5409, 0.2355, 0.5325], ["Y", 0.4325, 0.8732, 0.4463], ["Y", 0.4039, 0.8653, 0.7084], ["Ta", 0.5761, 0.9375, 0.8562], ["O", 0.8127, 0.3218, 0.5171], ["O", 0.8588, 0.5338, 0.5777], ["O", 0.918, 0.1215, 0.5157], ["Y", 0.8331, 0.5756, 0.3716], ["O", 0.8877, 0.9308, 0.4436], ["O", 0.37, 0.5354, 0.852], ["O", 0.5768, 0.6507, 0.7842], ["Y", 0.1117, 0.2562, 0.6909], ["O", 0.0979, 0.1453, 0.3509], ["O", 0.3813, 0.1643, 0.3142], ["H", 0.6215, 0.5637, 0.2113], ["H", 0.4878, 0.7099, 0.3169], ["H", 0.7472, 0.6486, 0.2806], ["H", 0.5678, 0.6582, 0.2816], ["H", 0.3377, 0.4931, 0.886], ["H", 0.9186, 0.8293, 0.9077], ["H", 0.2051, 0.6721, 0.9303], ["H", 0.4449, 0.3206, 0.9116]]}, "definitions": "The barrier for holes is the channel's valence edge less the insulator's, and that for electrons is the insulator's conduction edge less the channel's. By our own rule, the glass's valence edge passes over one filled level for every 20 anions, which in oxides usually puts it 0.2 to 0.7 eV under the highest, and with nitrogen can put it further. Its conduction edge passes over up to as many empty levels that are spread over fewer than ten atoms.", "run_times": ["r²SCAN and HSE06 on the channel in our DFT code, 2 runs (3 to 12 atoms): 24 to 45 s each on 16 vCPUs (AMD EPYC, Intel Xeon).", "melt, quench and vibrations of the glass with PET-MAD, 6 runs (96 atoms): 1,339 to 1,531 s each on 4 vCPUs (AMD EPYC).", "r²SCAN relaxation of the glass in our DFT code, 6 runs (96 atoms): 94 to 526 s each on 16 vCPUs (AMD EPYC, Intel Xeon).", "levels of the glass in our DFT code, once with HSE06 and twice with dielectric-dependent PBE0, 6 runs (96 atoms): 187 to 313 s each on 16 vCPUs (AMD EPYC, Intel Xeon).", "melt and quench of the film with PET-MAD, 16 runs (126 atoms): 1,295 to 3,818 s each on 4 vCPUs (AMD EPYC).", "relaxation of the sheet on the film with PET-MAD and D3, 16 runs (162 atoms): 469 to 949 s each on 4 vCPUs (AMD EPYC).", "r²SCAN+rVV10 relaxation of the stack in our DFT code, 16 runs (162 atoms): 74 to 158 s each on 16 vCPUs (AMD EPYC)."]}